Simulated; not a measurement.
{"formula": "Sr5ZrTi4O15", "space_group": "R-3m", "property": "refractive index and optical absorption", "method": {"name": "r²SCAN by independent particles, moved to HSE06's gap, without excitons, local fields, phonons or spin–orbit coupling", "program": "dft", "known_error": "In our tests on 54 crystals with direct gaps over 1.2 eV, it missed the refractive index measured below the gap by 3% on average, while Abbe numbers were about a quarter too high, and absorption near the edge was often only half the measured."}, "notes": ["The onsets share the error of HSE06's gap. In our tests on 25 oxides of early transition metals to which it gave 2 to 4 eV, HSE06 missed the measured gap, mostly an edge of absorption, by 0.4 eV on average, and was usually too wide.", "The remaining notes are on the crystal's structure and ground state.", "The gap in r²SCAN is typically 20 to 30% too narrow, by our tests."], "caution": "The crystal's structure or ground state is in some doubt; see the notes after the results.", "structure": {"cell": {"a": 5.588, "c": 34.314}, "sites": [["Sr", "3a", 0, 0, 0], ["Sr", "6c", 0, 0, 0.2027], ["Sr", "6c", 0, 0, 0.3979], ["Zr", "3b", 0, 0, 0.5], ["Ti", "6c", 0, 0, 0.0983], ["Ti", "6c", 0, 0, 0.3004], ["O", "9e", 0.5, 0, 0], ["O", "18h", 0.1617, 0.8383, 0.1312], ["O", "18h", 0.1658, 0.8342, 0.7321]], "relaxed_in": "r²SCAN", "starting_structure": "a calculated one from the Materials Project"}, "values": {"refractive_index_at_long_wavelengths": 2.17, "electronic_permittivity": 4.7, "refractive_index_at_589_nm": 2.24, "birefringence_at_long_wavelengths": 0.001, "birefringence_at_589_nm": 0.0, "abbe_number": 21, "onset_of_direct_absorption_at_1_per_μm_eV": 3.93, "onset_above_band_gap_eV": 0.41, "onset_of_direct_absorption_at_10_per_μm_eV": 4.24, "direct_absorption_at_589_nm_per_μm": 0, "efficiency_of_an_ideal_solar_cell_0.5_μm_thick_by_direct_absorption_percent": 0.1}, "ground_state": {"method": "r²SCAN", "program": "dft", "energy_above_hull_meV_per_atom": 15, "magnetic_order": "none"}, "notes_on_the_results": {"notes": ["Every transition is moved up by 1.09 eV, which makes the least direct gap 3.59 eV, as in HSE06. The band gap in HSE06 is 3.52 eV, and without phonons nothing is absorbed between the two.", "The transition across r²SCAN's least direct gap, at Γ, is forbidden or nearly so: its Kane energy 2|p|²/m is under 0.01 eV. The first transition at that point whose mean Kane energy is 1 eV or more lies 0.33 eV higher.", "Direct absorption that is under 1 per μm, but can still matter in a thick piece, begins at the least direct gap of 3.59 eV.", "Up to 11 eV, the mean ε₂, smoothed, has peaks of 6.7 at 5.9 eV, 4.6 at 6.8 eV, 4.1 at 8.1 eV and 4.8 at 9.0 eV.", "The remaining notes are on the crystal's structure and ground state.", "Only estimates put some other structures of this formula higher, so one may still be lower. They rest partly on a stored DFT result in the DFT code's r²SCAN+rVV10, shifted by a fit to the scale of the DFT code's r²SCAN, and partly on a structure that a learned potential relaxed, and DFT didn't."]}, "run_times": {"this_property": ["HSE06 single point (25 atoms, 32 k-points): 22 s on 16 vCPUs (AMD EPYC).", "r²SCAN single point with independent-particle optics, 2 runs (25 atoms, 50 k-points): 23 s (1 k-point for the optics, 88 empty bands) and 14 min (120 empty bands) on 4 vCPUs (AMD EPYC).", "Together these used 64 vCPU-minutes."]}}